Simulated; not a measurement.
{"formula": "La5In3", "space_group": "I4/mcm", "property": "relaxed structure and formation energy", "method": {"name": "r²SCAN", "program": "dft", "known_error": "On alloys and other crystals with few anions or none in our tests, it missed measured formation enthalpies by 0.05 eV per atom and volumes by 1.5% on average. Its competing phases and elements may have used any of our builds. Put on one zero, their energies agreed within 0.13 meV per atom in nine of ten, but about one magnetic run in fifty ended in another state."}, "notes": ["A learned potential took the relaxation's first steps, and DFT finished it. No distortion of lower symmetry was looked for, except any that an order of spins or orbitals brings, so the crystal may be unstable against one.", "The hull is built from a list of measured and predicted phases of these elements, in the same method. Most of those were relaxed by a learned potential and then loosely by DFT, which in a few left the potential's cell as it was.", "The states at the Fermi level are averaged over about 0.1 eV.", "A label such as La1 counts that element's sites, in the structure's order.", "The formation energy is relative to double hcp La and tetragonal In.", "r²SCAN can give a metal moments that are too large, or that the real one lacks, and can choose the wrong order."], "values": {"formation_energy_eV_per_atom": -0.547, "energy_above_hull_meV_per_atom": 0, "cohesive_energy_eV_per_atom": 3.9, "band_gap_eV": 0.0, "states_at_fermi_level_per_eV_per_atom": 0.79, "unenhanced_sommerfeld_coefficient_mJ_per_K2_per_mol_of_atoms": 1.86, "density_g_per_cm3": 6.5, "volume_Å3_per_atom": 33.18, "magnetic_order": "ferromagnetic", "kind_of_order_is_decided_in_this_method": true, "net_moment_μB_per_formula_unit": 1.06, "dimensions_of_bonding": 3, "is_polar": false, "nearest_neighbours_Å": {"In–In": 3.15, "La–La": 3.15, "La–In": 3.33}, "neighbours": {"La1": "10 La (2 at 3.15 and 8 at 4.12 Å) and 4 In at 3.33 Å", "La2": "6 In at 3.37 to 3.65 Å and 7 La at 3.55 to 4.12 Å", "In1": "2 In at 3.15 Å and 8 La at 3.44 Å", "In2": "10 La at 3.33 to 3.65 Å"}, "lowest_mixture_of_other_formulas": [{"formula": "La2In", "space_group": "Pnma", "share_of_atoms": 0.75, "formation_energy_eV_per_atom": -0.491, "structure_is_by_analogy": true}, {"formula": "LaIn", "space_group": "I4/mmm", "share_of_atoms": 0.25, "formation_energy_eV_per_atom": -0.66, "structure_is_from": "our own calculations"}], "energy_above_that_mixture_meV_per_atom": -15}, "structure": {"cell": {"a": 12.976, "c": 6.306}, "sites": [["La", "4b", 0, 0.5, 0.25], ["La", "16k", 0.0869, 0.2195, 0], ["In", "4a", 0, 0, 0.25], ["In", "8h", 0.1601, 0.6601, 0]], "relaxed_in": "r²SCAN", "before_relaxation": {"source": "a calculated one, made by putting other elements into a structure from the Materials Project or the Crystallography Open Database and relaxing it with the learned potential PET-OMat", "space_group": "I4/mcm", "cell": {"a": 13.098, "c": 6.049}, "sites": [["La", "4b", 0, 0.5, 0.25], ["La", "16k", 0.086, 0.2241, 0], ["In", "4a", 0, 0, 0.25], ["In", "8h", 0.1612, 0.6612, 0]]}}, "notes_on_the_results": {"notes": ["Learned potentials relaxed some other structures of this formula and put them higher, and DFT didn't calculate them, so one may still be lower. The nearest are in space groups P4/ncc and P6_3/mcm, and are estimated to lie about 15 and 65 meV per atom higher.", "The relaxed crystal is itself among the listed phases, one built by analogy with a form of La₅Tl₃."]}, "run_times": {"relaxation_and_ground_state": ["The learned potential PET-MAD, first guess at the structure, which DFT may not use (16 atoms): 10 s on 4 vCPUs (Intel Xeon).", "r²SCAN single point, 2 runs (16 atoms): 18 s (81 k-points, light settings) and 45 s (24 k-points, spin-polarised) on 4 vCPUs (AMD EPYC).", "r²SCAN single point, 13 runs (spin-polarised): from 20 s (16 atoms, 81 k-points, light settings) to 15 min (32 atoms, 80 k-points) on 16 vCPUs (AMD EPYC), summing to 40 min.", "r²SCAN relaxation (16 atoms, 81 k-points, spin-polarised, 6 steps): 68 s on 16 vCPUs (AMD EPYC).", "r²SCAN single point with band energies (16 atoms, 160 k-points, bands at 67 k-points, spin-polarised): 80 s on 16 vCPUs (AMD EPYC).", "Together these used 11 vCPU-hours."]}}